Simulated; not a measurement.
{"formula": "KTlIrF6", "space_group": "P-31c", "property": "Mössbauer parameters", "of": {"nucleus": "193Ir"}, "method": {"name": "r²SCAN", "program": "dft", "known_error": "These runs use the DFT code's usual PAW data, as the ground state did."}, "notes": ["The hyperfine field rests on the calculated magnetic order, leaves out its orbital and dipolar parts, which can be as large, and isn't given as a value. It has hardly been tested at this nucleus, and may be several times off.", "Spin–orbit coupling is left out, which can move the gradients at and beside Tl and Ir. In our tests it moved some heavy elements' by next to nothing, and Bi's in Bi₂Se₃ by over half.", "The gradients are those of the magnetic state, whose order, uneven filling of the orbitals or slight distortion can give a site a gradient or an asymmetry that the structure's symmetry forbids.", "The gradient at Ir depends on how its open d shell is filled, which spin–orbit coupling, left out here, can change. In our tests on four salts of Fe with nearly degenerate d orbitals, the splittings were mostly 1.6 to 3 times too large.", "The remaining notes are on the crystal's structure and ground state.", "The magnetic orders were compared without spin–orbit coupling, which is strong on Ir, and can change which is lowest.", "r²SCAN can choose the wrong magnetic order, or give one to a crystal that really has none."], "caution": "The crystal's structure or ground state is in some doubt; see the notes after the results.", "structure": {"cell": {"a": 6.486, "c": 9.062}, "sites": [["K", "2c", "1/3", "2/3", 0.25], ["Tl", "2b", 0, 0, 0], ["Ir", "2d", "2/3", "1/3", 0.25], ["F", "12i", 0.0819, 0.4162, 0.6319]], "relaxed_in": "r²SCAN", "starting_structure": "a calculated one from the Alexandria database"}, "values": {"sites": {"Ir": {"isomer_shift_mm_per_s": -1.68, "quadrupole_splitting_mm_per_s": -6.98, "Vzz_1e21_V_per_m2": -45.2, "asymmetry": 0.07, "Vzz_axis": "towards a neighbouring F", "contact_hyperfine_field_T": null}}}, "ground_state": {"method": "r²SCAN", "program": "dft", "energy_above_hull_meV_per_atom": 44, "magnetic_order": "antiferromagnetic", "kind_of_order_is_decided_in_this_method": false}, "notes_on_the_results": {"notes": ["The parameters are for atoms at rest. Velocities are for the γ ray of 73 keV. The splitting has the sign of eQVzz, for the ground level's tabulated quadrupole moment Q of +751 mb (Stone, IAEA, INDC(NDS)-0833, 2021).", "At Ir the calculation gives a contact hyperfine field of size 47.1 T.", "By Löwdin's projections in the DFT code, Ir's d orbitals hold 6.72 electrons, and dxy + dx²−y² − (dxz + dyz)/2 − dz² is −0.69, with z along the axis of Vzz. These counts move charge from anions to cations, so they compare only between sites with like neighbours, and to about 0.03 electron. A positive imbalance makes Vzz more positive, but uneven p orbitals, which aren't counted, often outweigh it.", "The isomer shift is against Ir metal, from the density at the nucleus by a straight line that is fitted to the measured shifts of 7 sites. So few sites make the known error itself unsure, and five of them are complex ions, which we calculated in salts of our own choice.", "The remaining notes are on the crystal's structure and ground state.", "The magnetic order is undecided, since the lowest states are too close to rank with confidence.", "The gap depends on the order: in r²SCAN and on the same k-points, another state, with a net moment of 1.0 μB per formula unit, has a gap that is 0.09 eV narrower.", "A distortion to a lower symmetry strains the crystal by up to 0.7% and shifts atoms by up to 0.07 Å, which is averaged out in the structure that is given.", "Without a U, the gap in r²SCAN of a compound with moments on an open d shell can be several times too narrow.", "We don't give the band gap with spin–orbit coupling, which is in doubt."]}, "run_times": {"this_property": ["r²SCAN single point with electric field gradients (36 atoms, 72 k-points, spin-polarised): 6.7 min on 16 vCPUs (Intel Xeon).", "r²SCAN single point (36 atoms, 72 k-points, spin-polarised): 7.2 min on 16 vCPUs (Intel Xeon).", "Together these used 3.7 vCPU-hours."]}}